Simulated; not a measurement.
{"formula": "Al2BiAs", "space_group": "I-42d", "property": "large polarons", "method": {"name": "r²SCAN+rVV10, by Fröhlich's model and Feynman's solution of it, from the band masses, the Born charges and the vibrations at Γ, with the response to a field in r²SCAN", "program": "dft", "known_error": "In our tests on six simple semiconductors and halides, the electrons' coupling lay within 20% of the value that follows from measurements in five (listed by Devreese, arXiv:cond-mat/0004497) and was half of it in CuCl (whose measured phonon we took from memory), and holes, edges of d or f bands and compounds of Pb, Bi or Po weren't tested."}, "notes": ["Spin–orbit coupling is left out. Where an edge is made of the levels of Bi or As, other than s levels, it can change that carrier's mass severalfold, and the other values change with the mass.", "Masses are in electron masses, at the polar phonons' energy from each band edge, and α is the Fröhlich coupling. The model leaves out short-range forces, which can trap a carrier whatever its α.", "Here k is in the reciprocal vectors of the cell that is given.", "The remaining notes are on the crystal's structure and ground state.", "Without spin–orbit coupling, the gap in r²SCAN+rVV10 of a compound of Pb, Bi or Po can be far wider than the real one, as it is in PbTe and Bi₂Te₃.", "With spin–orbit coupling a gap in r²SCAN+rVV10 is usually too narrow, so it needn't be nearer the real one than the gap without."], "caution": "Some of these results are doubtful; see the notes after them.", "values": {"electron_frohlich_coupling": 0.071, "electron_polaron_binding_meV": 2.8, "electron_polaron_mass_m_e": 0.12, "hole_frohlich_coupling": 0.147, "hole_polaron_binding_meV": 5.8, "hole_polaron_mass_m_e": 0.38, "mean_longitudinal_polar_phonon_meV": 39}, "structure": {"cell": {"a": 6.004, "c": 11.914}, "sites": [["Al", "8d", 0.2852, 0.25, 0.125], ["Bi", "4a", 0, 0, 0], ["As", "4b", 0, 0, 0.5]], "relaxed_in": "r²SCAN+rVV10", "starting_structure": "a calculated one from the Alexandria database"}, "ground_state": {"method": "r²SCAN+rVV10", "program": "dft", "energy_above_hull_meV_per_atom": 44, "magnetic_order": "none"}, "notes_on_the_results": {"notes": ["ε∞ is 11.08 and ε₀ is 13.0, and 1/ε∞ − 1/ε₀, as a mean over directions, is 0.0132. The longitudinal polar modes that screen most lie between 36 and 45 meV.", "Electrons, at Γ: the conductivity mass is 0.11, and α uses ⟨√m⟩² = 0.082. Summed over the polar modes, α is 0.07, and with a mean phonon of 39 meV the length √(ħ/2mω) is 34.4 Å. The polaron is bound by 2.8 meV, and its mass is 0.12. Another valley at a point near k = (0, 0, 0.96), 0.06 eV further from the gap, is left out.", "Holes, at Γ: the conductivity mass is 0.37, and α uses ⟨√m⟩² = 0.35. Summed over the polar modes, α is 0.15, and with a mean phonon of 40 meV the length √(ħ/2mω) is 16.5 Å. The polaron is bound by 5.8 meV, and its mass is 0.38. With the band's anisotropy, the coupling adds to the polaron's mass, to first order, as α = 0.17 would in a round band. By direction and band, the masses run from about 0.069 to 0.60 or more, so one mass stands for them only roughly.", "Each band within 0.12 eV of an edge is calculated out to 0.4 Å⁻¹ from it, and interpolated smoothly between the calculated directions. The conductivity mass is from the carriers' mean squared speed in those bands, by Boltzmann's weights. Their kT is set to two fifths of the phonons' energy, so that a parabolic band's current would be carried at that energy.", "For the coupling and the range of masses, a band is taken as a parabola in each direction, which understates α and the polaron's mass where it flattens further out. Where it doesn't reach the phonons' energy, the parabola is fitted where it comes nearest to that, and is rough. In the coupling, a split-off band counts by its Boltzmann factor at 300 K, or is left out if it's over 0.04 eV away and flat in some direction. A polaron's mass is the conductivity mass times the factor that Feynman's whole solution gives for the ellipsoid that best fits its band.", "With so narrow a calculated gap, ε∞ and a light band's mass can be far off, and the polarons' values with them."]}, "run_times": {"this_property": ["r²SCAN+rVV10 finite-difference Γ-point phonons with their ground state (8 atoms, 5×5×5 k-mesh): 42 s on 16 vCPUs (AMD EPYC).", "r²SCAN DFPT permittivity and Born charges with their ground state (8 atoms, 5×5×5 k-mesh, 9×9×9 k-mesh for the density and further k-points of its own for the field's response): 74 s on 16 vCPUs (AMD EPYC).", "r²SCAN+rVV10 single point with band energies, 5 runs (8 atoms, 75 k-points): from 7 s (bands at 3 k-points) to 31 s (bands at 169 k-points) on 4 vCPUs, summing to 69 s.", "Together these used 36 vCPU-minutes."]}}